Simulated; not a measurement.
{"material": "amorphous SiO₂/largely crystalline HfO₂ with an oxide layer of 50% In and 50% Nb, at 10.9×10¹⁴ cations/cm²", "family": "thinner and thicker dipole layers between amorphous silica and largely crystalline hafnia", "design": {"dopant": "Nb", "codopant": "In", "share": 50, "cations": 12}, "added_cations_1e14_per_cm2": {"In": 5.44, "Nb": 5.44}, "method": "Learned potentials made this structure. NEP89 quenched the two films, and PET-MAD relaxed them, and then, with every mass set to 25 u, melted the middle of the stack at 5000 K, held it at 3200 K for 4.5 ps, cooled it to 1400 K in 9 ps and then to 100 K, and relaxed it. r²SCAN at 500 eV (PAW, Γ point, dipole correction) then relaxed it for up to 12 steps, towards 0.12 eV/Å. Atoms tagged 0 stayed where the potentials put them, and those tagged 2 moved as one body. The undoped stacks' and crystalline oxides' values were calculated beforehand in the DFT code, with the same PAW files. A threshold shift is the vacuum step of a blank, which is the same stack with a layer of HfO₂, less this stack's. The blank's layer has as many cations as this one. What HSE06 adds to the blank is taken from a blank with eight. No cell was tested for whether bonds still join the silica to the hafnia.", "check_against_measurements": "At this dose the method failed its check. With La, Al and Y, mean shifts from the blank were 0.37 V off, where predicting no shift gives 0.29, though the three came out in the measured order. From the stack with no layer, which wasn't the check's zero, they were 0.20 V off. The measured values were interpolated or scaled from other doses, and the other elements and quantities are unchecked at this one. No measured shift was compared for In. No measured shift was compared for Nb.", "limits": "There is no silicon channel, gate metal or fixed charge, and the layer was put at the interface by hand. The potentials have no explicit long-range electrostatics. PET-MAD's energies favour large dipoles more than r²SCAN's do, so it probably exaggerates differences between layers. The slab's free faces can set its gap. The melt's height is fixed by an assumed volume for each oxide, which the added thickness mostly repeats.", "note": "This is one small glass. Its step scatters from glass to glass by 0.6 to 1.2 V, depending on the layer, so only the mean of many is a prediction. A state's shares are as the DFT code divides it among the atoms, and another division would give other shares.", "zero_of_the_shifts": "The blank only adds HfO₂ to HfO₂, which should shift nothing, yet its vacuum step lies 0.41 ± 0.05 V from that of the stack with no layer, for an unknown cause. So the zero of these shifts is unsure by about that much, and those from the blank were mostly more negative than the measured ones. This layer's mean shift is negative from the blank and positive from the stack with no layer, so the calculation doesn't show which way it moves a threshold.", "threshold_shift_of_all_cells_V": {"mean": -0.185, "standard_error": 0.071, "cells": 127, "mean_from_the_stack_with_no_layer": 0.226}, "r2SCAN": {"vacuum_step_hafnia_less_silica_eV": -1.294, "slab_gap_eV": 3.169, "highest_filled_state_shares": {"Si": 0.0, "O": 0.95, "Hf": 0.04, "Nb": 0.0, "In": 0.0}, "lowest_empty_state_shares": {"Si": 0.01, "O": 0.33, "Hf": 0.02, "Nb": 0.55, "In": 0.09}, "threshold_shift_V": -0.933, "largest_force_left_eV_per_angstrom": 0.1, "dopants": {"In": {"effective_coordination_number": 5.25, "oxygen_bond_angstrom": 2.136, "share_of_its_oxygens_on_Si": 0.23, "share_of_its_oxygens_on_Hf": 0.69}, "Nb": {"effective_coordination_number": 4.78, "oxygen_bond_angstrom": 1.93, "share_of_its_oxygens_on_Si": 0.17, "share_of_its_oxygens_on_Hf": 0.46}}, "Si_O_Si_bridges": 43, "oxygens_on_one_Si": 10, "O_O_bonds": 0}, "structure_from_the_learned_potentials": {"cell_angstrom": [10.5, 10.5, 31.0], "elements": "Si O O O O O O Si O Si O O Si O Si Si O O O O O O O Si O Si Si Si O Si O O Si O Si O O O Si Si O O O O O O Si Si O O O O O O Si Si O O O O O Si Si O O O O Si O Si O Si O Hf Hf O Hf Hf Hf O O Hf Hf O O Hf Hf O Hf O O O O O O O Hf O Hf Hf O O O Hf O O O O O O Hf O O Hf O O O Hf O O O Hf O O O Hf O Hf O O O O O O O Hf Hf O Hf Hf O O O O O O O O O Nb In Nb O O O In Nb O In O O In O O O O O O O O O In O Nb O Nb O O Nb In", "tags": "000101010101000101100110101010011100000101101001111000110010110010111110122221212221221211212122211112212211221111111222222112211121212112212111111111111111111111111111111111111111", "positions_angstrom": [[4.192, 7.309, 6.318], [10.113, 2.678, 6.994], [5.676, 0.878, 5.196], [4.918, 6.211, 12.034], [7.445, 2.252, 6.701], [6.25, 0.759, 15.765], [2.158, 2.069, 6.472], [5.77, 7.647, 11.925], [2.629, 6.923, 6.09], [1.215, 9.045, 12.105], [1.363, 6.406, 8.418], [2.523, 5.248, 10.569], [7.486, 5.762, 8.652], [6.693, 7.176, 8.539], [5.198, 10.013, 6.015], [9.16, 0.24, 9.562], [8.448, 8.192, 6.451], [7.774, 5.143, 10.102], [10.211, 8.329, 12.028], [10.499, 6.681, 6.05], [5.989, 3.708, 5.328], [4.167, 6.501, 14.591], [1.87, 9.496, 10.652], [3.377, 1.341, 7.268], [7.427, 7.645, 11.987], [1.363, 6.176, 6.79], [8.989, 1.784, 12.246], [5.959, 2.256, 6.078], [5.199, 8.629, 13.073], [1.162, 3.162, 7.154], [6.44, 9.789, 7.036], [1.61, 2.35, 16.151], [1.402, 4.939, 9.416], [0.233, 0.135, 9.107], [8.837, 1.728, 7.298], [5.156, 6.067, 5.958], [8.263, 9.516, 8.854], [6.666, 4.734, 7.698], [5.213, 7.354, 9.156], [4.256, 1.453, 18.741], [4.788, 8.552, 5.412], [2.663, 2.354, 13.11], [4.813, 5.797, 9.578], [4.737, 2.256, 7.178], [4.943, 1.199, 12.452], [1.644, 3.34, 8.709], [6.424, 5.077, 6.104], [4.243, 2.615, 12.694], [9.024, 0.524, 11.17], [10.431, 2.051, 12.989], [5.674, 4.51, 16.695], [8.926, 6.031, 7.968], [8.643, 1.626, 8.906], [3.774, 10.405, 6.684], [1.402, 1.494, 12.559], [9.081, 4.68, 10.954], [4.245, 7.67, 7.915], [7.83, 5.786, 5.603], [5.291, 8.265, 10.473], [1.404, 4.589, 6.467], [9.387, 7.784, 16.758], [8.972, 7.315, 12.543], [8.938, 6.659, 6.458], [8.978, 0.225, 6.686], [7.188, 8.958, 15.3], [2.813, 1.052, 8.765], [10.444, 4.713, 10.082], [1.688, 0.422, 9.8], [1.522, 1.562, 10.943], [4.14, 5.217, 10.933], [9.3, 5.794, 12.1], [8.029, 9.513, 7.244], [0.674, 6.988, 21.888], [9.467, 1.607, 25.378], [4.22, 9.441, 24.277], [0.721, 8.002, 25.801], [5.968, 1.606, 25.378], [9.408, 5.869, 21.681], [9.467, 6.857, 25.377], [4.205, 9.678, 22.155], [2.469, 8.324, 23.984], [7.717, 9.444, 24.28], [2.469, 6.853, 25.374], [4.303, 4.584, 22.202], [0.715, 5.561, 25.743], [0.718, 4.19, 24.275], [5.684, 6.075, 18.134], [7.713, 5.563, 25.75], [2.518, 0.544, 21.669], [0.8, 1.652, 21.675], [7.719, 2.756, 25.804], [4.388, 9.529, 15.291], [5.969, 3.076, 23.988], [7.658, 9.299, 18.192], [7.72, 8.005, 25.804], [4.218, 8.002, 25.803], [7.717, 4.193, 24.278], [2.313, 7.935, 15.949], [2.372, 7.219, 17.866], [5.878, 0.592, 21.712], [9.326, 2.007, 19.969], [2.468, 3.074, 23.983], [4.216, 2.752, 25.802], [5.759, 9.474, 16.871], [7.714, 0.314, 25.752], [9.456, 0.354, 23.793], [3.654, 5.523, 17.968], [3.032, 1.48, 19.829], [0.721, 2.752, 25.802], [2.464, 0.349, 23.792], [0.711, 8.447, 20.495], [7.711, 4.518, 22.086], [9.384, 7.236, 19.982], [2.421, 5.79, 21.665], [0.465, 0.336, 18.226], [7.792, 9.713, 22.079], [7.904, 1.336, 13.393], [0.719, 9.44, 24.276], [9.467, 8.328, 23.989], [5.964, 0.353, 23.792], [0.715, 0.311, 25.745], [4.218, 4.191, 24.275], [2.465, 5.599, 23.791], [4.224, 1.719, 22.074], [3.142, 4.412, 15.593], [5.969, 6.854, 25.377], [5.962, 5.602, 23.791], [4.208, 8.45, 20.364], [9.395, 4.688, 19.933], [0.629, 9.72, 22.118], [4.219, 0.311, 25.748], [9.153, 2.804, 16.574], [5.969, 8.327, 23.989], [4.544, 0.138, 17.933], [9.456, 5.603, 23.792], [6.025, 5.839, 21.664], [9.429, 0.661, 21.579], [9.468, 3.078, 23.989], [2.468, 1.604, 25.375], [7.683, 8.527, 20.408], [4.218, 5.56, 25.747], [1.133, 5.592, 17.494], [2.319, 7.067, 19.975], [0.6, 4.524, 22.148], [4.237, 6.965, 21.696], [9.441, 0.152, 16.336], [8.687, 3.212, 11.531], [5.91, 9.621, 20.287], [3.848, 2.791, 17.885], [2.518, 4.015, 17.225], [0.555, 3.272, 20.406], [0.208, 1.889, 17.207], [5.985, 4.554, 19.938], [4.251, 8.013, 18.325], [7.69, 7.063, 21.896], [8.08, 1.541, 15.444], [9.569, 9.445, 17.781], [2.228, 8.072, 12.936], [9.668, 5.975, 18.2], [7.74, 5.987, 17.456], [7.557, 1.696, 21.752], [4.215, 3.281, 20.625], [0.687, 8.321, 18.382], [2.448, 4.319, 20.299], [1.306, 10.421, 13.003], [5.056, 3.353, 13.93], [0.899, 3.215, 18.357], [6.806, 5.801, 14.658], [6.153, 7.1, 19.888], [5.58, 1.834, 19.721], [5.918, 7.405, 16.629], [7.674, 3.234, 20.286], [8.942, 7.316, 14.151], [5.165, 4.89, 15.01], [2.47, 9.524, 20.304], [7.763, 7.228, 15.678], [9.46, 9.718, 20.033], [4.369, 3.695, 11.455], [3.389, 8.132, 14.47], [5.846, 0.01, 13.822]]}, "structure_after_r2SCAN": {"cell_angstrom": [10.5, 10.5, 31.0], "elements": "Si O O O O O O Si O Si O O Si O Si Si O O O O O O O Si O Si Si Si O Si O O Si O Si O O O Si Si O O O O O O Si Si O O O O O O Si Si O O O O O Si Si O O O O Si O Si O Si O Hf Hf O Hf Hf Hf O O Hf Hf O O Hf Hf O Hf O O O O O O O Hf O Hf Hf O O O Hf O O O O O O Hf O O Hf O O O Hf O O O Hf O O O Hf O Hf O O O O O O O Hf Hf O Hf Hf O O O O O O O O O Nb In Nb O O O In Nb O In O O In O O O O O O O O O In O Nb O Nb O O Nb In", "tags": "000101010101000101100110101010011100000101101001111000110010110010111110122221212221221211212122211112212211221111111222222112211121212112212111111111111111111111111111111111111111", "positions_angstrom": [[4.192, 7.309, 6.318], [10.113, 2.678, 6.994], [5.676, 0.878, 5.196], [4.826, 6.312, 12.082], [7.445, 2.252, 6.701], [6.17, 1.147, 15.622], [2.158, 2.069, 6.472], [5.688, 7.755, 11.922], [2.629, 6.923, 6.09], [1.184, 9.04, 12.032], [1.363, 6.406, 8.418], [2.498, 5.316, 10.558], [7.486, 5.762, 8.652], [6.693, 7.176, 8.539], [5.198, 10.013, 6.015], [9.162, 0.243, 9.551], [8.448, 8.192, 6.451], [7.772, 5.165, 10.109], [10.138, 8.426, 11.993], [10.499, 6.681, 6.05], [5.989, 3.708, 5.328], [4.091, 6.981, 14.727], [1.824, 9.491, 10.585], [3.377, 1.341, 7.268], [7.346, 7.734, 11.991], [1.363, 6.176, 6.79], [9.018, 1.817, 12.208], [5.959, 2.256, 6.078], [5.078, 8.823, 12.959], [1.162, 3.162, 7.154], [6.44, 9.789, 7.036], [1.626, 2.896, 16.159], [1.397, 4.955, 9.412], [0.225, 0.169, 9.065], [8.837, 1.728, 7.298], [5.156, 6.067, 5.958], [8.263, 9.516, 8.854], [6.666, 4.734, 7.698], [5.213, 7.354, 9.156], [4.135, 2.18, 18.626], [4.788, 8.552, 5.412], [2.641, 2.398, 13.115], [4.829, 5.817, 9.613], [4.737, 2.256, 7.178], [4.986, 1.4, 12.445], [1.644, 3.34, 8.709], [6.424, 5.077, 6.104], [4.208, 2.754, 12.72], [9.046, 0.548, 11.152], [10.453, 1.987, 12.984], [5.516, 4.865, 16.603], [8.926, 6.031, 7.968], [8.643, 1.626, 8.906], [3.774, 10.405, 6.684], [1.435, 1.483, 12.549], [9.09, 4.757, 10.972], [4.245, 7.67, 7.915], [7.83, 5.786, 5.603], [5.254, 8.307, 10.435], [1.404, 4.589, 6.467], [9.094, 8.308, 16.741], [8.899, 7.423, 12.532], [8.938, 6.659, 6.458], [8.978, 0.225, 6.686], [7.002, 9.291, 15.061], [2.813, 1.052, 8.765], [10.449, 4.772, 10.099], [1.674, 0.429, 9.771], [1.526, 1.545, 10.935], [4.097, 5.298, 10.956], [9.249, 5.897, 12.109], [8.029, 9.513, 7.244], [0.431, 7.706, 21.721], [9.199, 2.372, 25.227], [3.952, 10.205, 24.126], [0.453, 8.766, 25.651], [5.7, 2.37, 25.228], [9.155, 6.597, 21.539], [9.199, 7.621, 25.226], [3.973, 10.41, 21.984], [2.201, 9.089, 23.834], [7.449, 10.208, 24.129], [2.201, 7.618, 25.223], [4.025, 5.317, 22.034], [0.447, 6.326, 25.593], [0.45, 4.955, 24.125], [5.656, 6.429, 18.029], [7.445, 6.328, 25.6], [2.281, 1.266, 21.527], [0.569, 2.358, 21.505], [7.451, 3.52, 25.653], [4.272, 9.925, 15.138], [5.701, 3.841, 23.838], [7.449, 9.977, 18.056], [7.452, 8.77, 25.654], [3.95, 8.766, 25.652], [7.449, 4.958, 24.128], [2.074, 8.48, 15.741], [2.234, 7.948, 17.692], [5.641, 1.313, 21.559], [9.071, 2.686, 19.858], [2.2, 3.838, 23.832], [3.948, 3.517, 25.652], [5.494, 10.035, 16.802], [7.446, 1.079, 25.602], [9.188, 1.119, 23.642], [3.552, 6.293, 17.782], [2.887, 2.082, 19.68], [0.453, 3.517, 25.651], [2.196, 1.114, 23.641], [0.474, 9.158, 20.347], [7.459, 5.253, 21.949], [9.121, 7.918, 19.819], [2.177, 6.516, 21.5], [0.233, 0.972, 18.157], [7.522, 10.426, 21.906], [7.878, 1.449, 13.31], [0.451, 10.205, 24.125], [9.199, 9.093, 23.838], [5.696, 1.118, 23.642], [0.447, 1.076, 25.595], [3.95, 4.956, 24.125], [2.197, 6.364, 23.64], [3.971, 2.456, 21.953], [2.97, 4.948, 15.524], [5.701, 7.618, 25.227], [5.694, 6.367, 23.64], [3.95, 9.172, 20.199], [9.165, 5.378, 19.825], [0.342, 10.435, 21.974], [3.951, 1.075, 25.597], [9.112, 3.326, 16.217], [5.701, 9.091, 23.838], [4.473, 1.024, 17.647], [9.188, 6.368, 23.641], [5.75, 6.585, 21.517], [9.185, 1.344, 21.444], [9.2, 3.842, 23.838], [2.2, 2.369, 25.225], [7.406, 9.232, 20.228], [3.95, 6.324, 25.596], [0.993, 6.254, 17.396], [2.137, 7.78, 19.82], [0.35, 5.248, 21.992], [3.991, 7.705, 21.571], [9.357, 0.659, 16.167], [8.771, 3.279, 11.55], [5.658, 10.337, 20.108], [3.706, 3.646, 18.003], [2.316, 4.712, 17.195], [0.296, 3.974, 20.251], [0.105, 2.459, 17.033], [5.768, 5.225, 19.837], [3.884, 9.05, 18.106], [7.412, 7.786, 21.716], [7.933, 1.994, 15.31], [9.362, 10.053, 17.666], [2.179, 8.012, 12.785], [9.522, 6.624, 18.1], [7.616, 6.293, 17.298], [7.328, 2.407, 21.695], [3.935, 3.978, 20.487], [0.48, 8.965, 18.228], [2.18, 5.036, 20.11], [1.436, 10.39, 12.984], [4.897, 3.628, 13.944], [0.644, 3.883, 18.184], [6.566, 6.225, 14.614], [5.839, 7.78, 19.679], [5.42, 2.535, 19.659], [5.844, 7.959, 16.761], [7.446, 3.912, 20.229], [8.858, 7.498, 14.144], [4.947, 5.231, 14.942], [2.196, 10.223, 20.206], [7.568, 7.61, 15.584], [9.216, 10.392, 19.892], [4.317, 3.783, 11.452], [3.252, 8.51, 14.328], [5.916, 0.15, 13.722]]}, "run_times": ["melt and quench of 2 cells with the learned potential PET-MAD, 64 runs (180 atoms): 2,372 to 5,645 s each on 4 vCPUs (AMD EPYC, Intel Xeon).", "r²SCAN relaxation, 128 runs (180 atoms): 135 to 1,018 s each on 16 vCPUs (AMD EPYC, Intel Xeon).", "HSE06 single point, 4 runs (180 atoms): 771 to 895 s each on 16 vCPUs (AMD EPYC)."]}